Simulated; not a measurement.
{"formula": "Ti4Zn3Sn", "space_group": "Pmma", "property": "Bader charges", "method": {"name": "r²SCAN, with Bader's analysis of the density", "program": "our DFT code", "known_error": "In our tests on over 100 crystals, our DFT code's and VASP's mean charges of an element differed by 0.01 e in the median, and by about 0.3 e at most, in perchlorates, where our DFT code's match a calculation with all the electrons."}, "notes": ["Sites are numbered by element in the order of the structure's list, and are given only where an element's atoms differ by 0.05 e or more.", "A Bader charge is not an oxidation state: in a salt it's usually smaller, and in an alloy it also counts how the atoms share the space.", "Our own script averages the atoms' charges, and gives any maximum of the density on a bond between two like atoms of a non-metal or metalloid to those atoms.", "Electrons between the atoms, as in an electride, count as an atom's unless the density has a maximum there.", "The values leave out spin–orbit coupling.", "The remaining notes are on the crystal's structure and ground state.", "r²SCAN can give a metal moments that are too large, or that the real one lacks, and can choose the wrong order."], "structure": {"cell": {"a": 9.246, "b": 5.743, "c": 4.926}, "sites": [["Ti", "4g", 0, 0.237, 0], ["Ti", "4k", 0.25, 0.2375, 0.3259], ["Zn", "2c", 0, 0, 0.5], ["Zn", "2e", 0.25, 0, 0.825], ["Zn", "2f", 0.25, 0.5, 0.845], ["Sn", "2d", 0, 0.5, 0.5]], "relaxed_in": "r²SCAN", "starting_structure": "a calculated one from the Alexandria database"}, "values": {"mean_charges_e": {"Ti": 0.94, "Zn": -0.87, "Sn": -1.16}, "charges_of_unlike_sites_e": {"Zn1": -0.87, "Zn2": -0.92, "Zn3": -0.81}, "mean_basin_volumes_Å3": {"Ti": 12.6, "Zn": 18.4, "Sn": 25.1}}, "ground_state": {"method": "r²SCAN", "program": "our DFT code", "energy_above_hull_meV_per_atom": 52, "magnetic_order": "antiferromagnetic"}, "run_times": {"this_property": ["Our DFT code, r²SCAN single point with Bader charges (32 atoms, 192 k-points, spin-polarised): 2.2 min on 16 vCPUs (Intel Xeon)."]}}